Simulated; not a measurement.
{"formula": "MnPd6Cu", "space_group": "Fm-3m", "property": "optical response and colour of a metal", "method": {"name": "r²SCAN", "program": "dft", "known_error": "In our tests on 21 metals, its reflectance near 633 nm missed the measured one by 4 percentage points in the median, but by 19 to 28 in copper, TiN and AuAl₂, and in an earlier test by 38 in VN."}, "notes": ["The spectrum is that of independent particles, without local fields or spin–orbit coupling. The free electrons' damping isn't calculated, but taken as 0.1 eV. The transitions between bands are smeared by 0.1 eV, and their lifetimes, which would smooth peaks and dips, are left out.", "A reflectance is a flat surface's at normal incidence, and the colour is that of its mirror reflection in daylight. They and ε are means over polarisations. The film is free-standing and has that mean ε, and the sunlight is AM1.5G. The sphere is far smaller than the wavelength, and a value for a range is a mean over photon energy.", "These are the figures of the magnetic order that is given, and can change much with that order. The plasma energy and colour can be far off if the moments are false. Its magnetic order, with its orbitals, has less symmetry than the structure, and so adds to any difference between polarisations. Domains, or warmth, would average that part out.", "The lowest plasmon is taken as the first energy at which ε₁ rises through zero with an ε₂ under 2, or under 5 if that zero is sharp. The strongest peak of energy loss can lie far higher.", "The remaining notes are on the crystal's structure and ground state.", "r²SCAN can give a metal moments that are too large, or that the real one lacks, and can choose the wrong order."], "caution": "The crystal's structure or ground state is in some doubt; see the notes after the results.", "structure": {"cell": {"a": 7.748}, "sites": [["Mn", "4a", 0, 0, 0], ["Pd", "24d", 0, 0.25, 0.25], ["Cu", "4b", 0.5, 0.5, 0.5]], "relaxed_in": "r²SCAN", "starting_structure": "a calculated one, made by putting other elements into a structure from the Materials Project or the Crystallography Open Database and relaxing it with the learned potential PET-OMat"}, "values": {"unscreened_plasma_energy_of_free_electrons_eV": 5.64, "least_unscreened_plasma_energy_over_polarisations_eV": 5.5, "lowest_plasmon_eV": 7.93, "interband_onset_eV": null, "reflectance_percent": {"450 nm": 63, "550 nm": 62, "633 nm": 65, "650 nm": 65}, "permittivity_at_633_nm": {"ε1": -9.9, "ε2": 20}, "interband_ε2": {"0.5 eV": 60, "0.75 eV": 41, "1 eV": 33, "1.25 eV": 28, "1.5 eV": 25, "2 eV": 19, "3 eV": 11, "5 eV": 5.7}, "plasmonic_quality_−ε1/ε2_at_633_nm": 0.51, "colour_CIELAB": {"L*": 83, "a*": 0, "b*": 0, "C*": 0}, "sunlight_absorbed_by_an_opaque_piece_percent": 30, "daylight_through_a_10_nm_film_percent": 22, "absorption_of_a_small_sphere_in_water_um2_per_um3": {"400 to 700 nm": 16, "700 to 1350 nm": 4.2}, "mean_interband_ε2_from_800_to_2500_nm": 35}, "ground_state": {"method": "r²SCAN", "program": "dft", "energy_above_hull_meV_per_atom": 26, "magnetic_order": "antiferromagnetic", "kind_of_order_is_decided_in_this_method": false}, "notes_on_the_results": {"notes": ["The free electrons' plasma energy is 5.64 eV (5.7 at 45° from c, 5.7 at 35° from a and 5.5 at 55° from b). With the transitions between bands, the lowest plasmon lies at 7.93 eV, where the mean ε₁ rises through zero and ε₂, with the free electrons' part, is 1.9.", "The mean ε₂ of the transitions between bands is already over 1 at 0.3 eV, the lowest energy that is looked at, so no onset is given. A clear window, in which it stays under 1 just above the plasmon, is looked for only where the plasmon lies under 5 eV.", "The absorption of a small sphere of it in water has no strong, clear peak between 0.5 and 5 eV, but rises to 93 μm² per μm³ by 5 eV. The sphere's plasmon needs ε₁ near −3.5 and a small ε₂.", "From 7.91 eV to 7.96 eV, ε₁ is negative for one polarisation and positive for another. But to count as hyperbolic it has to be larger in size than ε₂ in both, and no such range is 0.05 eV wide. Within that stretch it comes nearest at 7.94 eV, where ε is −0.02 + 1.8i at 55° from a and 0.03 + 1.9i at 45° from a.", "The remaining notes are on the crystal's structure and ground state.", "Another structure of this formula, one from Alexandria in space group P4/mmm, lies 11 meV per atom below the crystal.", "The magnetic order is undecided, since the lowest states are too close to rank with confidence."]}, "run_times": {"this_property": ["r²SCAN single point with independent-particle optics (16 atoms, 512 k-points, 288 bands, k·p interpolation between the k-points, spin-polarised): 3.8 min on 16 vCPUs (AMD EPYC)."]}}